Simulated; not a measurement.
{"formula": "La2FeSnO6", "space_group": "R-3", "property": "band gap", "method": {"name": "HSE06, without phonons or spin–orbit coupling, but for the values that name the coupling", "program": "dft", "known_error": "In our tests on 44 magnetic insulators of 3d metals, HSE06 missed the measured gap, mostly an edge of absorption, by 0.7 eV on average, and was usually too wide."}, "notes": ["Whether the gap is direct is judged in the zone of the magnetic cell, which is twice as large as the crystal's primitive cell and folds its bands.", "Excitations within a partly filled d shell can absorb light far below this gap.", "That is with the moments along c, and is only an estimate, since a magnet's band edges may be other states in the two methods.", "The remaining notes are on the crystal's structure and ground state.", "r²SCAN+U can choose the wrong magnetic order, or give one to a crystal that really has none."], "caution": "The crystal's structure or ground state is in some doubt; see the notes after the results.", "values": {"band_gap_eV": 3.02, "gap_type": "indirect", "least_direct_gap_eV": 3.12, "band_gap_with_spin_orbit_eV": 3.02, "sizes_of_the_largest_moments_within_atomic_spheres_μB": {"Fe": 3.49}}, "structure": {"cell": {"a": 5.811, "c": 13.518}, "sites": [["La", "6c", 0, 0, 0.2489], ["Fe", "3a", 0, 0, 0], ["Sn", "3b", 0, 0, 0.5], ["O", "18f", 0.0113, 0.4146, 0.2514]], "relaxed_in": "r²SCAN+U (U = 2.5 eV on Fe)", "starting_structure": "a calculated one from the Alexandria database"}, "ground_state": {"method": "r²SCAN+U", "program": "dft", "energy_above_hull_meV_per_atom": 49, "band_gap_eV": 2.53, "band_gap_with_spin_orbit_eV": 2.53, "magnetic_order": "antiferromagnetic"}, "notes_on_the_results": {"notes": ["Spin–orbit coupling doesn't change the gap in r²SCAN+U on this structure, and so is taken not to change HSE06's.", "The remaining notes are on the crystal's structure and ground state.", "The lowest calculated mixture of competing phases rests on the fitted energy of Fe, with which that metal's compounds are usually off by 0.1 eV for each of its atoms, and seldom by over 0.3. Alloys and other metal-rich compounds of Fe are left out in r²SCAN+U, and one of them might lower the mixture."]}, "run_times": {"this_property": ["HSE06 single point with band energies, 2 runs (20 atoms, 30 k-points, bands at 7 k-points, spin-polarised): 68 s each on 16 vCPUs (AMD EPYC).", "PBEsol+U single point, 2 runs (20 atoms, 12 k-points, spin-polarised): 11 s each on 4 vCPUs (AMD EPYC).", "PBEsol+U search for the lowest filling of the orbitals (20 atoms, 12 k-points, spin-polarised, light settings): 17 s on 4 vCPUs (AMD EPYC).", "Together these used 39 vCPU-minutes."]}}